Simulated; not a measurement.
{"material": "amorphous Sn₆₅Hf₂₁Ge₁₄ oxide", "family": "amorphous oxide semiconductors", "design": {"base": "Sn", "second": "Hf", "second_percent": 21, "third": "Ge", "third_percent": 14, "fourth": null, "fourth_percent": 0}, "nominal_atomic_percent": {"Ge": 4.67, "Hf": 7.0, "O": 66.67, "Sn": 21.67}, "method": "One cell of this glass, which learned potentials quenched from the melt and DFT then relaxed. One cell's values scatter about the glass's. Springs kept the hot anions from pairing. So fast a quench leaves more disorder than a real glass has, and the composition may really crystallise or unmix. VASP then calculated the cells in r²SCAN+rVV10 at one k-point, without spin. A cell counts as relaxed if no force is over 0.15 eV/Å. A learned potential proposes how the ions follow a strain or a field, and directions in which it slides are pinned. That can leave one cell's modulus a fifth too high. The moduli are Voigt's averages, an upper bound. Neighbours are counted within 1.32 times the cation's usual distance to its three nearest anions, and their means are over the cations. The mean bond length averages each kind of bond's median. The formation energy is from the elements' crystals and molecules, whose runs had their own cutoff and k-meshes, with no correction. The electrons' responses are plain r²SCAN's. The spectrum is of independent electrons on a finer mesh, with the empty bands raised by HSE06's shift. Tauc's line is fitted where α is 30,000 to 200,000 per cm, and no gap is given where it ends well below the cells' lowest transitions. The index is at 633 nm, from ε∞ in a finite field, with that spectrum's dispersion.", "check_against_measurements": {"summary": "Against measurements on dense films and bulk glasses of oxides and oxynitrides, this method's mean error, and its root-mean-square error in a change, were: density 1% low and 5% (45 cases); Young's modulus 18% low and 21% (29 cases); index 1% high and 3% (34 cases); dielectric constant κ 3% low and 37% (76 cases); Tauc gap 13% low and 23% (31 cases, and 1 with no value). Over amorphous materials of all sorts, they were 1% high and 2% for 50 bond lengths, and 1% high and 13% for 53 coordination numbers. No formation energy or thermal conductivity was compared.", "properties": {"density": {"bar": "met", "least_change_taken_as_resolved": "12%"}, "Young's modulus": {"bar": "missed, with an error in a change of 21% (23% among films), against a bar of 11% and 64% for predicting no change", "least_change_taken_as_resolved": "26%"}, "refractive index": {"bar": "missed, with an error in a change of 4.1% among films, against a bar of 3.5% and 19% for predicting no change", "least_change_taken_as_resolved": "7%"}, "dielectric constant κ": {"bar": "missed, with an error in a change of 37% (45% among films), against a bar of 15% and 90% for predicting no change", "least_change_taken_as_resolved": "57%"}, "mean bond length": {"bar": "missed, with an error in a change of 2.7% among films, against a bar of 2% and 22% for predicting no change", "least_change_taken_as_resolved": "4%"}, "mean coordination number": {"bar": "missed, with an error in a change of 13% (15% among films), against a bar of 10% and 69% for predicting no change", "least_change_taken_as_resolved": "17%"}}}, "atoms_in_the_cell": {"Ge": 4, "Hf": 7, "O": 66, "Sn": 22}, "density_g_per_cm3": 6.99, "youngs_modulus_gpa": 122.073, "mean_coordination": 5.788, "mean_bond_length_angstrom": 2.05, "formation_energy_ev_per_atom": -2.155, "bulk_modulus_gpa": 111.127, "shear_modulus_gpa": 46.348, "failures": [], "structure_from_the_learned_potential": {"cubic_cell_side_angstrom": 10.753, "positions_angstrom": {"Ge": [[2.197, 5.377, 5.361], [4.432, 6.51, 1.298], [8.001, 9.481, 1.648], [0.074, 1.149, 8.327]], "Hf": [[0.948, 2.553, 0.968], [8.384, 6.748, 8.106], [7.25, 3.92, 9.254], [2.512, 10.319, 6.372], [7.049, 0.618, 3.782], [8.62, 9.998, 8.948], [0.363, 4.787, 8.7]], "O": [[2.87, 9.101, 4.551], [9.828, 9.275, 1.073], [0.123, 4.114, 10.662], [1.557, 9.289, 1.839], [8.714, 10.534, 2.89], [3.317, 5.324, 0.818], [6.703, 4.46, 4.413], [9.615, 4.113, 5.355], [5.652, 8.103, 5.022], [0.076, 9.356, 3.909], [6.892, 10.685, 7.974], [5.473, 3.027, 1.405], [7.393, 3.318, 7.31], [5.327, 10.67, 4.748], [5.058, 2.425, 4.028], [1.003, 6.437, 4.63], [7.845, 8.239, 9.554], [8.524, 5.14, 2.758], [7.594, 2.108, 2.495], [0.603, 9.188, 6.384], [2.563, 8.681, 10.379], [9.121, 7.353, 4.554], [5.155, 7.499, 0.006], [9.697, 0.981, 9.701], [7.801, 10.001, 5.22], [4.842, 4.611, 6.43], [7.589, 7.842, 1.919], [4.667, 2.346, 7.436], [4.372, 10.46, 7.213], [5.163, 4.03, 9.467], [7.317, 1.797, 5.401], [10.073, 1.535, 4.984], [2.612, 1.096, 5.187], [4.082, 6.276, 8.168], [2.366, 3.729, 9.47], [3.595, 6.352, 5.088], [2.729, 8.485, 7.601], [2.096, 3.769, 4.595], [6.044, 5.764, 1.598], [9.252, 6.542, 0.094], [1.414, 0.706, 0.325], [1.918, 4.898, 7.084], [9.495, 0.475, 7.295], [1.058, 6.626, 9.548], [5.725, 8.114, 7.656], [10.604, 9.057, 9.282], [7.289, 6.177, 6.489], [4.723, 9.951, 9.867], [0.246, 3.926, 2.455], [2.802, 2.797, 1.755], [6.293, 9.954, 2.456], [1.167, 1.484, 2.981], [0.652, 6.815, 1.833], [8.752, 8.635, 7.3], [8.094, 3.78, 0.431], [3.781, 7.633, 2.494], [10.369, 6.449, 7.449], [3.78, 0.041, 2.322], [9.075, 4.797, 8.662], [6.866, 1.927, 9.729], [3.956, 1.532, 10.248], [6.9, 5.905, 9.317], [1.63, 0.533, 7.972], [10.627, 2.838, 7.764], [9.973, 1.594, 1.465], [7.711, 10.506, 0.194]], "Sn": [[6.121, 9.662, 6.377], [9.543, 9.056, 5.461], [6.818, 3.995, 2.4], [0.591, 8.116, 0.249], [8.974, 2.366, 6.446], [4.657, 9.194, 3.51], [3.98, 3.469, 0.248], [3.704, 4.236, 8.064], [8.354, 5.612, 4.785], [3.283, 1.714, 3.451], [7.213, 6.941, 0.235], [5.245, 0.894, 8.793], [1.555, 7.96, 3.446], [4.144, 8.142, 9.05], [0.289, 3.013, 4.2], [8.191, 1.712, 0.538], [3.162, 10.525, 0.376], [0.852, 7.941, 7.939], [5.153, 6.613, 6.351], [0.01, 10.625, 2.316], [10.026, 5.309, 1.401], [5.812, 3.025, 5.813]]}}, "structure_relaxed_by_dft": {"cubic_cell_side_angstrom": 10.735, "positions_angstrom": {"Ge": [[2.194, 5.365, 5.34], [4.412, 6.499, 1.304], [7.984, 9.457, 1.645], [0.093, 1.136, 8.327]], "Hf": [[0.942, 2.552, 0.957], [8.372, 6.749, 8.099], [7.243, 3.919, 9.238], [2.506, 10.291, 6.354], [7.054, 0.611, 3.779], [8.608, 9.986, 8.946], [0.364, 4.77, 8.682]], "O": [[2.867, 9.088, 4.552], [9.81, 9.268, 1.045], [0.117, 4.114, 10.644], [1.558, 9.284, 1.823], [8.71, 10.512, 2.886], [3.295, 5.314, 0.818], [6.701, 4.449, 4.423], [9.608, 4.094, 5.348], [5.638, 8.09, 5.006], [0.088, 9.34, 3.894], [6.892, 10.684, 7.962], [5.456, 3.021, 1.419], [7.38, 3.306, 7.298], [5.321, 10.67, 4.745], [5.042, 2.447, 4.028], [0.997, 6.424, 4.609], [7.822, 8.234, 9.549], [8.511, 5.136, 2.76], [7.589, 2.113, 2.499], [0.616, 9.17, 6.366], [2.549, 8.663, 10.348], [9.112, 7.351, 4.552], [5.142, 7.481, 0.01], [9.663, 1.001, 9.684], [7.788, 9.977, 5.207], [4.844, 4.608, 6.426], [7.594, 7.81, 1.932], [4.654, 2.338, 7.429], [4.365, 10.437, 7.206], [5.149, 4.034, 9.455], [7.304, 1.78, 5.399], [10.037, 1.512, 4.958], [2.587, 1.104, 5.177], [4.066, 6.266, 8.158], [2.341, 3.712, 9.446], [3.6, 6.339, 5.065], [2.739, 8.463, 7.573], [2.099, 3.753, 4.572], [6.025, 5.755, 1.62], [9.237, 6.537, 0.077], [1.398, 0.704, 0.294], [1.913, 4.884, 7.066], [9.499, 0.458, 7.279], [1.058, 6.604, 9.53], [5.725, 8.096, 7.645], [10.583, 9.044, 9.247], [7.281, 6.162, 6.481], [4.722, 9.929, 9.859], [0.234, 3.913, 2.451], [2.79, 2.795, 1.751], [6.282, 9.926, 2.453], [1.158, 1.483, 2.959], [0.642, 6.803, 1.826], [8.725, 8.627, 7.287], [8.079, 3.789, 0.437], [3.754, 7.63, 2.491], [10.348, 6.434, 7.428], [3.771, 0.05, 2.321], [9.061, 4.779, 8.644], [6.845, 1.933, 9.724], [3.945, 1.529, 10.237], [6.886, 5.898, 9.3], [1.648, 0.515, 7.975], [10.621, 2.825, 7.748], [9.953, 1.59, 1.454], [7.693, 10.5, 0.196]], "Sn": [[6.118, 9.65, 6.373], [9.537, 9.058, 5.452], [6.796, 3.991, 2.416], [0.577, 8.095, 0.235], [8.963, 2.347, 6.442], [4.649, 9.187, 3.508], [3.971, 3.463, 0.252], [3.695, 4.234, 8.053], [8.358, 5.603, 4.782], [3.275, 1.729, 3.448], [7.196, 6.929, 0.241], [5.237, 0.89, 8.786], [1.562, 7.947, 3.429], [4.139, 8.127, 9.035], [0.287, 2.993, 4.193], [8.175, 1.72, 0.545], [3.149, 10.507, 0.374], [0.862, 7.918, 7.917], [5.154, 6.602, 6.336], [0.01, 10.606, 2.302], [9.996, 5.298, 1.394], [5.801, 3.013, 5.814]]}}, "run_times": ["melt and quench on the learned potential PET-MAD-S 1.6 (with VASP's single points, to correct its pressure), 6 runs (99 to 102 atoms): 3,122 to 4,733 s each on 16 vCPUs (AMD EPYC).", "r²SCAN+rVV10 relaxation in VASP, 6 runs (99 to 102 atoms): 658 to 5,388 s each on 16 vCPUs (AMD EPYC, Intel Xeon).", "r²SCAN response to a field in VASP, 4 runs (99 to 102 atoms): 1,119 to 2,655 s each on 16 vCPUs (AMD EPYC, Intel Xeon).", "r²SCAN+rVV10 force constants in VASP, 4 runs (99 to 102 atoms): 1,283 to 1,520 s each on 16 vCPUs (AMD EPYC, Intel Xeon).", "r²SCAN+rVV10 elastic constants in VASP, 6 runs (99 to 102 atoms): 2,081 to 3,079 s each on 16 vCPUs (AMD EPYC, Intel Xeon).", "HSE06 levels in VASP, 4 runs (99 to 102 atoms): 302 to 406 s each on 16 vCPUs (AMD EPYC).", "r²SCAN optical spectrum in VASP, 4 runs (99 to 102 atoms): 1,898 to 2,774 s each on 16 vCPUs (AMD EPYC, Intel Xeon)."]}